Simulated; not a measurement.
{"formula": "RaB4S7", "space_group": "Pmn2_1", "property": "relaxed structure and formation energy", "method": {"name": "r²SCAN", "program": "dft", "known_error": "On compounds other than oxides and halides in our tests, it missed measured formation enthalpies by 0.06 eV per atom and volumes by 1.6% on average."}, "notes": ["A learned potential took the relaxation's first steps, and DFT finished it. No distortion of lower symmetry was looked for, except any that an order of spins or orbitals brings, so the crystal may be unstable against one.", "The values with spin–orbit coupling rest on a further run, with no atom moved. All the others leave it out.", "The hull is built from a list of measured and predicted phases of these elements, in the same method. Most of those were relaxed by a learned potential and then loosely by DFT, which in a few left the potential's cell as it was.", "A label such as B1 counts that element's sites, in the structure's order.", "The formation energy is relative to bcc Ra, α-rhombohedral B and orthorhombic S₈.", "Our list of phases has no other structure of this formula, so none was compared.", "Nearly all the compounds of Ra from which the hull is built are copies of like elements' compounds, so a missing competing phase is likelier than usual.", "Radium has no stable isotope, so this crystal is radioactive.", "The gap in r²SCAN is typically 20 to 30% too narrow, by our tests."], "values": {"formation_energy_eV_per_atom": -0.846, "energy_above_hull_meV_per_atom": 23, "cohesive_energy_eV_per_atom": 4.75, "band_gap_eV": 3.25, "gap_is_direct": false, "least_direct_gap_eV": 3.26, "density_g_per_cm3": 3.98, "volume_Å3_per_atom": 17.16, "magnetic_order": "none", "formation_energy_with_spin_orbit_eV_per_atom": -0.845, "band_gap_with_spin_orbit_eV": 3.21, "least_direct_gap_with_spin_orbit_eV": 3.23, "dimensions_of_bonding": 3, "is_polar": true, "nearest_neighbours_Å": {"B–S": 1.88, "Ra–S": 3.28}, "neighbours": {"Ra": "12 S at 3.28 to 3.64 Å [RaS₁₂ anticuboctahedron; 1 more S at 4.23 Å]", "B1 and B2": "4 S at 1.88 to 2.05 Å", "S1, S2 and S3": "2 B at 1.88 to 1.95 Å (115 to 120° apart) and 2 Ra at 3.28 to 3.64 Å", "S4": "3 B (2 at 1.97 and 1 at 2.05 Å) and 1 Ra at 3.61 Å"}, "shortest_distances_of_other_pairs_Å": {"Ra–B": 3.83}, "lowest_mixture_of_other_formulas": [{"formula": "RaB2S4", "space_group": "Cc", "share_of_atoms": 0.583, "formation_energy_eV_per_atom": -1.132, "structure_is_by_analogy": true}, {"formula": "B2S3", "space_group": "Cm", "share_of_atoms": 0.417, "formation_energy_eV_per_atom": -0.5, "structure_is_from": "our own calculations"}], "energy_above_that_mixture_meV_per_atom": 23}, "structure": {"cell": {"a": 13.525, "b": 5.623, "c": 5.416}, "sites": [["Ra", "2a", 0, 0.2038, 0], ["B", "4b", 0.1248, 0.6714, 0.4098], ["B", "4b", 0.2482, 0.176, 0.4343], ["S", "2a", 0, 0.8018, 0.5272], ["S", "4b", 0.1297, 0.7145, 0.0575], ["S", "4b", 0.1305, 0.3438, 0.506], ["S", "4b", 0.2353, 0.8481, 0.5584]], "relaxed_in": "r²SCAN", "before_relaxation": {"source": "a guess, made by putting other elements into another crystal's structure, with its cell estimated from like compounds, by learned potentials and a fit to DFT's volumes", "space_group": "Pmn2_1", "cell": {"a": 13.593, "b": 5.642, "c": 5.417}, "sites": [["Ra", "2a", 0, 0.2041, 0], ["B", "4b", 0.1256, 0.6699, 0.4157], ["B", "4b", 0.2488, 0.1753, 0.4402], ["S", "2a", 0, 0.7912, 0.5372], ["S", "4b", 0.1312, 0.7109, 0.0655], ["S", "4b", 0.1324, 0.3447, 0.5137], ["S", "4b", 0.234, 0.8507, 0.5687]]}}, "notes_on_the_results": {"notes": ["Through its 12 S, Ra shares faces with 2 Ra, edges with 2 Ra and 8 B, and corners with 10 B. Through its 4 S, B1 shares edges with 2 Ra, and corners with 3 Ra and 5 B (B–S–B 114 to 120°). Through its 4 S, B2 shares edges with 2 Ra, and corners with 2 Ra and 6 B (B–S–B 113 to 117°).", "The relaxed crystal is itself among the listed phases, one built by analogy with a form of BaB₄S₇.", "No moments survive from a start with parallel spins.", "The band gap is indirect, from Γ to a point near k = (0, 0.11, 0). At their nearest, the two edges' k-points lie 0.12 Å⁻¹ apart. The least direct gap lies at Γ. Here k is in the reciprocal axes of the conventional cell."]}, "run_times": {"relaxation_and_ground_state": ["The learned potential PET-MAD, first guess at the structure, which DFT may not use (24 atoms): 11 s on 4 vCPUs (AMD EPYC).", "r²SCAN single point, 2 runs (24 atoms): 40 s (18 k-points) and 2.9 min (24 k-points, spin-polarised) on 4 vCPUs (Intel Xeon).", "r²SCAN single point (24 atoms, 100 k-points): 25 s on 16 vCPUs (Intel Xeon).", "r²SCAN relaxation (24 atoms, 24 k-points, 9 steps): 65 s on 16 vCPUs (AMD EPYC).", "r²SCAN single point with band energies (24 atoms, 24 k-points, bands at 60 k-points): 39 s on 16 vCPUs (Intel Xeon).", "r²SCAN single point with band energies (24 atoms, 24 k-points, bands at 15 k-points): 60 s on 4 vCPUs (Intel Xeon).", "r²SCAN+SOC single point with band energies (24 atoms, 18 k-points, bands at 14 k-points): 96 s on 16 vCPUs (Intel Xeon).", "Together these used 79 vCPU-minutes."]}}